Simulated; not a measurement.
{"material": "amorphous SiO₂/largely crystalline HfO₂ with an oxide layer of 75% Ga and 25% Mo", "family": "dipole layers between amorphous silica and largely crystalline hafnia", "design": {"dopant": "Mo", "codopant": "Ga", "share": 75}, "added_cations_1e14_per_cm2": {"Ga": 5.44, "Mo": 1.81}, "method": "Learned potentials made this structure. NEP89 quenched the two films, and PET-MAD relaxed them, and then, with every mass set to 25 u, melted the middle of the stack at 5000 K, held it at 3200 K for 4.5 ps, cooled it to 1400 K in 9 ps and then to 100 K, and relaxed it. r²SCAN at 500 eV (PAW, Γ point, dipole correction) then relaxed it for up to 12 steps, towards 0.12 eV/Å. Atoms tagged 0 stayed where the potentials put them, and those tagged 2 moved as one body. The undoped stacks' and crystalline oxides' values were calculated beforehand in the DFT code, with the same PAW files. A threshold shift is the vacuum step of a blank, which is the same stack with a layer of HfO₂, less this stack's.", "check_against_measurements": "This method missed its check: for six elements, differences between mean shifts were 0.32 V off, where 0.25 was allowed and predicting no change gives 0.44. That supports a large change's direction, and not its size. The other quantities are unchecked. No measured shift was compared for Ga. No measured shift was compared for Mo.", "limits": "There is no silicon channel, gate metal or fixed charge, and the layer was put at the interface by hand. The potentials have no explicit long-range electrostatics. PET-MAD's energies favour large dipoles more than r²SCAN's do, so it probably exaggerates differences between layers. The slab's free faces can set its gap. The melt's height is fixed by an assumed volume for each oxide, which the added thickness mostly repeats.", "note": "This is one small glass. Its step scatters from glass to glass by 0.6 to 1.2 V, depending on the layer, so only the mean of many is a prediction. A state's shares are as the DFT code divides it among the atoms, and another division would give other shares.", "zero_of_the_shifts": "The blank only adds HfO₂ to HfO₂, which should shift nothing, yet its vacuum step lies 0.26 ± 0.05 V from that of the stack with no layer, for an unknown cause. So the zero of these shifts is unsure by about that much, and those from the blank were mostly more negative than the measured ones.", "threshold_shift_of_all_cells_V": {"mean": 0.204, "standard_error": 0.068, "cells": 126, "mean_from_the_stack_with_no_layer": 0.467}, "r2SCAN": {"vacuum_step_hafnia_less_silica_eV": -1.071, "slab_gap_eV": 2.725, "highest_filled_state_shares": {"Si": 0.0, "O": 0.93, "Hf": 0.04, "Mo": 0.0, "Ga": 0.02}, "lowest_empty_state_shares": {"Si": 0.0, "O": 0.42, "Hf": 0.01, "Mo": 0.53, "Ga": 0.03}, "threshold_shift_V": -0.794, "largest_force_left_eV_per_angstrom": 0.097, "dopants": {"Ga": {"effective_coordination_number": 3.97, "oxygen_bond_angstrom": 1.867, "share_of_its_oxygens_on_Si": 0.39, "share_of_its_oxygens_on_Hf": 0.5}, "Mo": {"effective_coordination_number": 3.87, "oxygen_bond_angstrom": 1.761, "share_of_its_oxygens_on_Si": 0.25, "share_of_its_oxygens_on_Hf": 0.25}}, "Si_O_Si_bridges": 43, "oxygens_on_one_Si": 10, "O_O_bonds": 0}, "structure_from_the_learned_potentials": {"cell_angstrom": [10.5, 10.5, 29.0], "elements": "Si O O O O Si O Si O O O O O O O O Si O O O O Si Si O Si Si Si Si O O O O O O O O O Si O O O Si Si O O O Si O Si Si Si Si O O Si O O O O O O O Si Si O O Si Si O Si O O O O O O O Hf O O O O O O Hf Hf Hf Hf Hf Hf Hf O O Hf Hf Hf Hf Hf Hf Hf Hf Hf Hf O O O O O Hf O O O Hf O O Hf O O O O O O O O O O O O O Hf O O Hf O O O O O Hf O O O O O O O O O O O O Mo Ga O O O Ga Ga O Ga Ga O Ga O O O Mo", "tags": "00000110011001011111111110001000100000011011111001110100100101001111111022111212111212111222212111111221221221112122111222122212221122221112211211111111111111111111111", "positions_angstrom": [[9.438, 1.567, 7.327], [3.667, 6.087, 7.486], [10.252, 8.343, 5.706], [7.912, 2.169, 7.479], [0.241, 3.894, 8.608], [1.302, 0.268, 12.694], [8.669, 1.665, 11.647], [0.986, 3.529, 7.234], [6.335, 0.138, 7.241], [5.222, 5.736, 12.206], [4.279, 10.074, 10.718], [3.45, 8.221, 9.009], [4.907, 9.695, 5.349], [1.798, 2.64, 10.11], [9.073, 8.654, 8.205], [3.399, 4.944, 10.336], [10.005, 3.862, 14.724], [6.313, 0.656, 11.676], [0.85, 5.105, 10.725], [2.479, 1.285, 13.185], [2.183, 9.436, 12.323], [4.383, 6.127, 10.905], [7.716, 0.597, 12.408], [9.371, 5.158, 15.426], [10.103, 4.905, 9.692], [6.342, 1.71, 7.596], [2.511, 9.424, 8.419], [1.383, 8.343, 5.91], [0.171, 0.114, 13.821], [2.467, 2.821, 7.357], [5.47, 8.047, 7.29], [5.261, 2.635, 6.78], [9.647, 3.626, 13.152], [9.355, 0.16, 6.546], [1.267, 4.969, 6.56], [10.402, 2.577, 6.471], [9.43, 6.233, 8.946], [3.481, 10.419, 5.761], [10.253, 1.352, 8.721], [1.836, 10.459, 9.419], [5.241, 6.497, 9.55], [2.72, 5.62, 6.24], [3.474, 2.442, 12.681], [8.993, 4.089, 10.553], [5.753, 1.556, 9.19], [3.533, 7.447, 11.354], [2.125, 4.091, 10.851], [7.583, 8.795, 5.961], [6.082, 9.27, 6.426], [5.16, 0.974, 10.604], [3.643, 8.984, 11.79], [8.978, 7.702, 9.493], [2.229, 6.995, 5.476], [0.547, 0.81, 11.36], [9.071, 9.065, 6.617], [2.196, 9.582, 5.191], [2.53, 3.731, 12.391], [1.453, 8.596, 7.516], [3.56, 4.339, 5.573], [7.526, 7.92, 10.266], [3.37, 10.364, 7.401], [9.77, 8.004, 10.927], [4.518, 7.212, 8.298], [3.714, 2.834, 6.26], [0.338, 1.023, 18.06], [6.822, 4.438, 14.713], [8.299, 8.059, 11.744], [8.641, 3.274, 11.908], [4.547, 2.669, 13.901], [0.948, 1.248, 9.861], [4.259, 2.125, 11.304], [3.457, 1.497, 5.33], [0.304, 9.867, 21.783], [3.808, 2.093, 21.991], [1.101, 4.222, 14.753], [8.935, 8.741, 20.013], [7.313, 1.32, 18.203], [7.307, 0.621, 23.371], [5.718, 3.519, 19.929], [7.302, 9.866, 21.784], [5.546, 0.808, 19.948], [3.835, 3.575, 18.145], [2.088, 3.494, 20.123], [5.554, 7.028, 23.802], [7.307, 4.895, 19.58], [3.806, 0.619, 23.37], [9.163, 2.214, 18.283], [7.298, 10.277, 19.692], [2.21, 7.573, 18.392], [2.055, 8.458, 22.267], [9.055, 3.211, 22.287], [9.053, 4.585, 23.756], [2.056, 1.771, 23.807], [7.649, 5.502, 16.282], [5.555, 8.458, 22.267], [0.328, 10.132, 19.62], [2.055, 2.2, 18.243], [5.466, 2.175, 18.332], [5.454, 7.518, 18.702], [3.799, 4.877, 19.649], [3.787, 10.209, 19.714], [7.304, 5.877, 23.381], [3.804, 5.878, 23.381], [5.551, 8.792, 20.231], [9.054, 7.026, 23.802], [5.553, 9.832, 23.734], [6.895, 9.023, 18.116], [2.053, 4.585, 23.756], [5.556, 3.209, 22.288], [0.374, 8.542, 18.248], [8.603, 7.456, 16.741], [2.031, 0.749, 19.865], [0.304, 5.877, 23.38], [3.884, 6.322, 18.217], [3.803, 4.617, 21.802], [0.306, 0.621, 23.37], [9.111, 0.789, 19.843], [8.961, 10.455, 16.379], [9.606, 2.548, 15.603], [0.304, 4.619, 21.8], [5.554, 4.586, 23.755], [7.305, 4.619, 21.801], [2.088, 8.724, 20.147], [0.305, 2.096, 21.991], [9.058, 9.83, 23.735], [2.054, 7.027, 23.8], [5.584, 2.441, 16.213], [3.805, 7.341, 21.985], [0.304, 7.34, 21.983], [9.055, 8.456, 22.267], [9.22, 5.984, 19.341], [8.994, 3.475, 20.066], [2.057, 3.21, 22.287], [9.056, 1.77, 23.809], [7.304, 7.34, 21.984], [7.307, 2.095, 21.993], [0.341, 3.565, 18.128], [7.799, 3.946, 17.728], [0.312, 4.71, 19.722], [5.558, 1.77, 23.809], [2.056, 9.832, 23.735], [1.857, 6.011, 19.629], [5.562, 6.034, 20.124], [3.8, 9.866, 21.782], [2.337, 2.282, 16.288], [7.918, 6.847, 12.729], [6.328, 9.507, 15.386], [6.296, 6.823, 15.022], [6.79, 6.182, 18.005], [3.826, 8.812, 18.245], [7.605, 1.205, 13.97], [5.282, 8.253, 14.688], [3.861, 2.991, 15.749], [7.141, 3.666, 12.342], [4.757, 8.903, 13.044], [2.212, 6.716, 13.935], [7.806, 9.13, 16.504], [6.397, 2.638, 14.486], [3.735, 4.881, 15.472], [9.466, 0.845, 14.931], [9.262, 7.629, 18.506], [8.163, 9.532, 12.473], [6.794, 5.381, 12.995], [3.913, 8.092, 15.675], [3.842, 1.033, 18.142], [1.554, 6.52, 16.682], [2.139, 5.649, 15.23]]}, "structure_after_r2SCAN": {"cell_angstrom": [10.5, 10.5, 29.0], "elements": "Si O O O O Si O Si O O O O O O O O Si O O O O Si Si O Si Si Si Si O O O O O O O O O Si O O O Si Si O O O Si O Si Si Si Si O O Si O O O O O O O Si Si O O Si Si O Si O O O O O O O Hf O O O O O O Hf Hf Hf Hf Hf Hf Hf O O Hf Hf Hf Hf Hf Hf Hf Hf Hf Hf O O O O O Hf O O O Hf O O Hf O O O O O O O O O O O O O Hf O O Hf O O O O O Hf O O O O O O O O O O O O Mo Ga O O O Ga Ga O Ga Ga O Ga O O O Mo", "tags": "00000110011001011111111110001000100000011011111001110100100101001111111022111212111212111222212111111221221221112122111222122212221122221112211211111111111111111111111", "positions_angstrom": [[9.438, 1.567, 7.327], [3.667, 6.087, 7.486], [10.252, 8.343, 5.706], [7.912, 2.169, 7.479], [0.241, 3.894, 8.608], [1.438, 0.326, 12.663], [8.709, 1.692, 11.513], [0.986, 3.529, 7.234], [6.335, 0.138, 7.241], [5.266, 5.633, 12.094], [4.355, 10.1, 10.649], [3.45, 8.221, 9.009], [4.907, 9.695, 5.349], [1.826, 2.662, 10.051], [9.073, 8.654, 8.205], [3.379, 4.99, 10.26], [10.137, 4.005, 14.599], [6.35, 0.716, 11.7], [0.845, 5.1, 10.717], [2.646, 1.311, 13.134], [2.278, 9.48, 12.261], [4.406, 6.12, 10.852], [7.79, 0.655, 12.363], [9.484, 5.335, 15.186], [10.106, 4.916, 9.678], [6.342, 1.71, 7.596], [2.511, 9.424, 8.419], [1.383, 8.343, 5.91], [0.331, 0.2, 13.813], [2.467, 2.821, 7.357], [5.47, 8.047, 7.29], [5.261, 2.635, 6.78], [9.761, 3.608, 13.057], [9.355, 0.16, 6.546], [1.267, 4.969, 6.56], [10.402, 2.577, 6.471], [9.43, 6.233, 8.946], [3.481, 10.419, 5.761], [10.253, 1.352, 8.721], [1.84, 10.463, 9.411], [5.281, 6.493, 9.515], [2.72, 5.62, 6.24], [3.576, 2.516, 12.627], [8.958, 4.147, 10.528], [5.814, 1.58, 9.184], [3.625, 7.464, 11.34], [2.139, 4.105, 10.803], [7.583, 8.795, 5.961], [6.082, 9.27, 6.426], [5.218, 1.006, 10.588], [3.731, 9.014, 11.73], [8.992, 7.703, 9.486], [2.229, 6.995, 5.476], [0.621, 0.868, 11.364], [9.071, 9.065, 6.617], [2.196, 9.582, 5.191], [2.573, 3.757, 12.329], [1.453, 8.596, 7.516], [3.56, 4.339, 5.573], [7.546, 7.947, 10.262], [3.37, 10.364, 7.401], [9.799, 8.016, 10.906], [4.518, 7.212, 8.298], [3.714, 2.834, 6.26], [0.571, 1.31, 17.813], [6.887, 4.687, 14.621], [8.341, 8.119, 11.721], [8.703, 3.278, 11.863], [4.682, 2.841, 13.777], [0.974, 1.266, 9.843], [4.315, 2.18, 11.227], [3.457, 1.497, 5.33], [0.548, 10.199, 21.541], [4.052, 2.425, 21.749], [1.218, 4.376, 14.588], [9.201, 9.052, 19.767], [7.554, 1.606, 17.978], [7.551, 0.953, 23.13], [5.943, 3.84, 19.71], [7.547, 10.199, 21.543], [5.794, 1.12, 19.726], [4.097, 3.897, 17.866], [2.341, 3.815, 19.869], [5.799, 7.36, 23.561], [7.544, 5.203, 19.382], [4.05, 0.951, 23.128], [9.396, 2.512, 18.05], [7.546, 10.585, 19.46], [2.453, 7.876, 18.115], [2.299, 8.79, 22.026], [9.3, 3.543, 22.045], [9.298, 4.917, 23.514], [2.301, 2.103, 23.565], [7.81, 5.763, 16.112], [5.8, 8.79, 22.025], [0.563, 10.422, 19.37], [2.268, 2.494, 18.037], [5.719, 2.474, 18.135], [5.683, 7.812, 18.516], [4.028, 5.187, 19.397], [4.023, 10.517, 19.479], [7.549, 6.209, 23.14], [4.049, 6.21, 23.139], [5.787, 9.124, 20.007], [9.299, 7.358, 23.56], [5.798, 10.164, 23.492], [7.15, 9.268, 17.935], [2.297, 4.917, 23.514], [5.8, 3.542, 22.046], [0.607, 8.83, 17.982], [8.785, 7.693, 16.472], [2.253, 1.055, 19.641], [0.549, 6.209, 23.138], [4.128, 6.624, 17.968], [4.047, 4.95, 21.56], [0.55, 0.953, 23.128], [9.36, 1.101, 19.614], [9.139, 10.624, 16.276], [9.743, 2.728, 15.543], [0.548, 4.951, 21.559], [5.799, 4.918, 23.514], [7.55, 4.951, 21.559], [2.321, 9.029, 19.886], [0.55, 2.428, 21.75], [9.302, 10.162, 23.493], [2.298, 7.359, 23.559], [5.805, 2.681, 16.032], [4.05, 7.673, 21.744], [0.548, 7.672, 21.742], [9.3, 8.788, 22.026], [9.464, 6.303, 19.084], [9.238, 3.806, 19.842], [2.301, 3.542, 22.045], [9.3, 2.102, 23.567], [7.549, 7.672, 21.742], [7.551, 2.427, 21.751], [0.566, 3.866, 17.904], [7.994, 4.226, 17.536], [0.547, 5.038, 19.479], [5.802, 2.102, 23.568], [2.3, 10.164, 23.494], [2.096, 6.328, 19.369], [5.772, 6.352, 19.934], [4.045, 10.198, 21.54], [2.543, 2.573, 16.088], [7.94, 6.929, 12.724], [6.366, 9.769, 15.305], [6.269, 7.076, 15.079], [7.026, 6.474, 17.838], [4.079, 9.117, 18.029], [7.782, 1.329, 13.892], [5.292, 8.495, 14.668], [4.089, 3.31, 15.647], [7.218, 3.659, 12.399], [4.879, 8.974, 12.944], [2.241, 6.927, 13.763], [7.936, 9.346, 16.275], [6.553, 2.846, 14.286], [3.867, 5.156, 15.22], [9.621, 1.024, 14.84], [9.484, 7.942, 18.233], [8.231, 9.593, 12.434], [6.838, 5.466, 12.907], [3.854, 8.42, 15.556], [4.075, 1.355, 17.937], [1.696, 6.693, 16.516], [2.226, 5.837, 15.04]]}, "run_times": ["melt and quench of 2 cells with the learned potential PET-MAD, 64 runs (167 atoms): 2,276 to 6,122 s each on 4 vCPUs (AMD EPYC, Intel Xeon).", "r²SCAN relaxation, 128 runs (167 atoms): 87 to 890 s each on 16 vCPUs (AMD EPYC, Intel Xeon).", "HSE06 single point, 4 runs (167 atoms): 673 to 1,024 s each on 16 vCPUs (AMD EPYC, Intel Xeon)."]}